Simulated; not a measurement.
{"formula": "Ni6GeSi", "space_group": "P4/mmm", "property": "relaxed structure and formation energy", "method": {"name": "r²SCAN", "program": "dft", "known_error": "On alloys and other crystals with few anions or none in our tests, it missed measured formation enthalpies by 0.05 eV per atom and volumes by 1.5% on average. Its competing phases and elements may have used any of our builds. Put on one zero, their energies agreed within 0.13 meV per atom in nine of ten, but about one magnetic run in fifty ended in another state."}, "notes": ["The hull is built from a list of measured and predicted phases of these elements, in the same method. Most of those were relaxed by a learned potential and then loosely by DFT, which in a few left the potential's cell as it was.", "In our tests the cohesive energies of 22 transition metals missed by 0.4 eV per atom on average, and a compound carries its elements' errors in proportion.", "The states at the Fermi level are averaged over about 0.1 eV.", "A label such as Ni1 counts that element's sites, in the structure's order.", "The formation energy is relative to ferromagnetic fcc Ni, diamond Ge and diamond Si."], "caution": "Some of these results are doubtful; see the notes after them.", "values": {"formation_energy_eV_per_atom": -0.296, "energy_above_hull_meV_per_atom": 45, "cohesive_energy_eV_per_atom": 4.85, "band_gap_eV": 0.0, "states_at_fermi_level_per_eV_per_atom": 0.53, "unenhanced_sommerfeld_coefficient_mJ_per_K2_per_mol_of_atoms": 1.25, "density_g_per_cm3": 8.75, "volume_Å3_per_atom": 10.74, "magnetic_order": "none", "dimensions_of_bonding": 3, "is_polar": false, "nearest_neighbours_Å": {"Ni–Ni": 2.42, "Ni–Si": 2.42, "Ni–Ge": 2.49}, "neighbours": {"Ni1": "8 Ni at 2.42 Å and 4 Si at 2.53 Å [cuboctahedron]", "Ni2": "8 Ni at 2.49 Å and 4 Ge at 2.53 Å [cuboctahedron]", "Ni3": "8 Ni (2 at 2.42, 2 at 2.49 and 4 at 2.53 Å), 2 Si at 2.42 Å and 2 Ge at 2.49 Å [cuboctahedron]", "Ge": "12 Ni (8 at 2.49 and 4 at 2.53 Å) [cuboctahedron]", "Si": "12 Ni (8 at 2.42 and 4 at 2.53 Å) [cuboctahedron]"}, "shortest_distances_of_other_pairs_Å": {"Ge–Ge": 3.58, "Si–Si": 3.58}, "lowest_mixture_of_other_formulas": [{"formula": "Ni3Ge", "space_group": "Pm-3m", "share_of_atoms": 0.5, "formation_energy_eV_per_atom": -0.244, "structure_is_from": "the Materials Project"}, {"formula": "Ni3Si", "space_group": "Pm-3m", "share_of_atoms": 0.5, "formation_energy_eV_per_atom": -0.437, "structure_is_from": "the Materials Project"}], "energy_above_that_mixture_meV_per_atom": 45}, "structure": {"cell": {"a": 3.581, "c": 6.701}, "sites": [["Ni", "1a", 0, 0, 0], ["Ni", "1d", 0.5, 0.5, 0.5], ["Ni", "4i", 0, 0.5, 0.2428], ["Ge", "1b", 0, 0, 0.5], ["Si", "1c", 0.5, 0.5, 0]], "relaxed_in": "r²SCAN", "before_relaxation": {"source": "a calculated one from the Open Quantum Materials Database", "space_group": "P4/mmm", "cell": {"a": 3.957, "c": 5.711}, "sites": [["Ni", "1a", 0, 0, 0], ["Ni", "1d", 0.5, 0.5, 0.5], ["Ni", "4i", 0, 0.5, 0.2433], ["Ge", "1b", 0, 0, 0.5], ["Si", "1c", 0.5, 0.5, 0]]}}, "notes_on_the_results": {"notes": ["DFT reaches this structure both by itself and after a learned potential has taken the relaxation's first steps. No distortion of lower symmetry was looked for, except any that an order of spins or orbitals brings, so the crystal may be unstable against one.", "The crystal's relaxation moved far from the starting structure.", "Another structure of this formula, one from the Materials Project in space group P4/mmm too but with its atoms arranged differently, lies 45 meV per atom below the crystal. That structure has a formation energy of −0.340 eV per atom and 10.7 Å³ per atom, and is listed with 8 atoms in its primitive cell. On its own mesh of k-points, that structure's gap is zero in r²SCAN.", "No lower state came from starting with parallel or opposed spins."]}, "run_times": {"relaxation_and_ground_state": ["The learned potential PET-OMat, first guess at the structure, which DFT may not use (8 atoms): 8 s on 4 vCPUs (AMD EPYC).", "r²SCAN single point, 13 runs: from 4 s (8 atoms, 384 k-points, light settings) to 24 s (16 atoms, 196 k-points, spin-polarised, light settings) on 4 vCPUs (AMD EPYC), summing to 2.0 min.", "r²SCAN single point, 2 runs (16 atoms, spin-polarised, light settings): 12 s (192 k-points) and 24 s (250 k-points) on 16 vCPUs (Intel Xeon).", "r²SCAN relaxation, 3 runs (8 atoms): from 5 s (192 k-points, 2 steps) to 11 s (400 k-points, 5 steps) on 4 vCPUs (AMD EPYC), summing to 26 s.", "r²SCAN single point with band energies (8 atoms, 512 k-points, bands at 233 k-points): 12 s on 4 vCPUs (AMD EPYC).", "Together these used 21 vCPU-minutes."]}}